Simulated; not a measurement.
{"formula": "SmCu2Sn2", "space_group": "P4/nmm", "property": "optical response and colour of a metal", "method": {"name": "r²SCAN", "program": "our DFT code", "known_error": "In our tests on 21 metals, its reflectance near 633 nm missed the measured one by 4 percentage points in the median, but by 19 to 28 in copper, TiN and AuAl₂, and in an earlier test by 38 in VN."}, "notes": ["The spectrum is that of independent particles, without local fields or spin–orbit coupling. The free electrons' damping isn't calculated, but taken as 0.1 eV. The transitions between bands are smeared by 0.1 eV, and their lifetimes, which would smooth peaks and dips, are left out.", "A reflectance is a flat surface's at normal incidence, and the colour is that of its mirror reflection in daylight. They and ε are means over polarisations. The film is free-standing and has that mean ε, and the sunlight is AM1.5G. The sphere is far smaller than the wavelength, and a value for a range is a mean over photon energy. The dip is the lowest clear local minimum from 390 to 750 nm, and its place is only rough.", "r²SCAN puts the filled d bands of Cu too high, so any transitions from them begin too low, in a true metal by some tenths of an eV. The 4f electrons of Sm are held in the core, so every transition from or to them is missing.", "The lowest plasmon is taken as the first energy at which ε₁ rises through zero with an ε₂ under 2, or under 5 if that zero is sharp. The strongest peak of energy loss can lie far higher. Over 8 eV ε₁ often grazes zero, so the plasmon can be many eV wide, and another zero could have counted. Its energy hasn't been tested against measurement.", "The remaining notes are on the crystal's structure and ground state.", "Sm is calculated as trivalent, with its 4f electrons held in the core, so their moment and levels are left out. Its PAW file is pslibrary's, regenerated with an added f projector that was set by agreement with VASP.", "r²SCAN puts grey tin, the reference for Sn, about 0.1 eV per atom too far below white tin, the metal (against the real difference in Mehl et al., arXiv:2010.07168). So a metal's formation energy can be about 0.1 eV too high for each Sn atom, as our fit to measured intermetallics also finds, with a wide scatter. That changes its energy above the hull only where elemental Sn is a competing phase.", "The ground state's values with spin–orbit coupling are our DFT code's without it, plus the changes that VASP finds in r²SCAN, since our DFT code can't add it with our PAW files that hold 4f electrons in the core."], "caution": "The crystal's structure or ground state is in some doubt; see the notes after the results.", "structure": {"origin_choice": 2, "cell": {"a": 4.412, "c": 10.563}, "sites": [["Sm", "2c", 0.25, 0.25, 0.2371], ["Cu", "2a", 0.75, 0.25, 0], ["Cu", "2c", 0.25, 0.25, 0.6364], ["Sn", "2b", 0.75, 0.25, 0.5], ["Sn", "2c", 0.25, 0.25, 0.8728]], "relaxed_in": "r²SCAN", "starting_structure": "a calculated one from the Materials Project"}, "values": {"unscreened_plasma_energy_of_free_electrons_eV": 4.7, "least_unscreened_plasma_energy_over_polarisations_eV": 3.86, "polarisation_of_plasmon_and_onset": "across c", "lowest_plasmon_eV": 13.44, "interband_onset_eV": null, "reflectance_percent": {"450 nm": 54, "550 nm": 55, "633 nm": 54, "650 nm": 54}, "permittivity_at_633_nm": {"ε1": 1.7, "ε2": 23}, "dip_in_reflectance": {"wavelength_nm": 700, "reflectance_percent": 51}, "interband_ε2": {"0.5 eV": 61, "0.75 eV": 30, "1 eV": 19, "1.25 eV": 18, "1.5 eV": 19, "2 eV": 22, "3 eV": 14, "5 eV": 8.0}, "colour_CIELAB": {"L*": 79, "a*": -2, "b*": 1, "C*": 2}, "sunlight_absorbed_by_an_opaque_piece_percent": 41, "daylight_through_a_10_nm_film_percent": 21, "width_of_hyperbolic_range_eV": 0.0, "absorption_of_a_small_sphere_in_water_um2_per_um3": {"400 to 700 nm": 15, "700 to 1350 nm": 6.7}, "mean_interband_ε2_from_800_to_2500_nm": 26}, "ground_state": {"method": "r²SCAN", "program": "our DFT code", "energy_above_hull_meV_per_atom": 4, "magnetic_order_without_4f_moments": "none"}, "notes_on_the_results": {"notes": ["The free electrons' plasma energy is 4.70 eV (5.1 across c and 3.9 along c). The plasmon is given for light polarised across c, where the crystal conducts best. That polarisation's ε₁ first rises through zero at 1.59 eV, but with an ε₂ of 19 that is too damped to count as a plasmon. The lowest zero that is sharp, or has little loss, is the plasmon at 13.44 eV.", "Up to 8 eV, the mean ε₂ of the transitions between bands has a local peak of 22 at 2.0 eV. For light polarised across c, the ε₂ of the transitions between bands is already over 1 at 0.3 eV, the lowest energy that is looked at, so no onset is given. A clear window, in which it stays under 1 just above the plasmon, is looked for only where the plasmon lies under 5 eV.", "At 633 nm, depending on the polarisation, it reflects 56% across c and 52% along c, a contrast of 4 points.", "The absorption of a small sphere of it in water has no strong, clear peak between 0.5 and 5 eV, but rises to 67 μm² per μm³ by 5 eV. The sphere's plasmon needs ε₁ near −3.5 and a small ε₂.", "From 3.02 eV to 3.62 eV, ε₁ is negative for one polarisation and positive for another, and that is the widest of several such stretches. But to count as hyperbolic it has to be larger in size than ε₂ in both, and no such range is 0.05 eV wide. Within that stretch it comes nearest at 3.52 eV, where ε is −4.2 + 11i across c and 0.64 + 13i along c.", "The remaining notes are on the crystal's structure and ground state.", "Learned potentials relaxed some other structures of this formula and put them higher, and DFT didn't calculate them, so one may still be lower."]}, "run_times": {"this_property": ["Our DFT code, r²SCAN single point with independent-particle optics (10 atoms, 294 k-points, 69 empty bands): 25 min on 4 vCPUs (AMD EPYC)."]}}